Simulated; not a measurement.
{"formula": "Cd4OF6", "space_group": "P4_2/nmc", "property": "phonon spectrum", "method": {"name": "harmonic phonons by finite displacements in r²SCAN", "program": "The DFT code for the forces and phonopy 4.13 for the interpolation, with our own scripts for the force constants and sums", "known_error": "In our tests of r²SCAN on insulators without moments, the highest optical frequency at Γ, without any longitudinal shift, was typically 1.3% from the measured one (91 crystals) and the entropy at 298 K 1.2% (62), with nine in ten within about 6 and 4%, but one soft polar mode was 30% too low."}, "notes": ["The force constants are from frozen waves at 6 distinct wavevectors, on a superlattice that is at least 10 Å across.", "The LO–TO splitting is from Born charges and ε∞ found by perturbation theory with r²SCAN.", "The optical frequencies at Γ are without the shift of the longitudinal modes.", "The sums over the modes are given whether or not the crystal survives to each temperature, and leave out anharmonicity and thermal expansion.", "An instability between the calculated wavevectors could be missed, as could a weak one to a uniform strain.", "The Debye temperature is that of a Debye spectrum with the same mean frequency, and can lie far from the usual one, which rests on the sound waves.", "The dispersion's lines are in the reciprocal axes of the conventional cell, and run from Γ up to the wave that doubles the primitive cell. A point with * is interpolated, which is least sure for the lowest branches, and can make a real mode imaginary. At ζ = 0 the longitudinal modes have their shift for that direction.", "The remaining notes are on the crystal's structure and ground state.", "The gap of an oxide of Zn, Cd, In or tetravalent Sn in r²SCAN is often half the real one."], "caution": "The crystal's structure or ground state is in some doubt; see the notes after the results.", "structure": {"origin_choice": 2, "cell": {"a": 7.508, "c": 5.411}, "sites": [["Cd", "8g", 0.25, 0.002, 0.053], ["O", "2a", 0.75, 0.25, 0.75], ["F", "4d", 0.25, 0.25, 0.3232], ["F", "8f", 0.5372, 0.4628, 0.25]], "relaxed_in": "r²SCAN", "starting_structure": "a measured one from the Crystallography Open Database"}, "values": {"has_imaginary_modes": false, "highest_frequency_cm-1": 513, "optical_frequencies_at_gamma_cm-1": [77, 77, 77, 77, 95, 95, 95, 101, 107, 110, 110, 114, 114, 127, 139, 139, 148, 149, 149, 151, 151, 153, 164, 164, 172, 172, 198, 199, 199, 204, 205, 205, 214, 218, 224, 227, 230, 230, 234, 251, 267, 267, 267, 267, 295, 296, 324, 324, 331, 336, 340, 384, 389, 404, 404, 405, 405, 410, 416, 481, 481, 490, 490], "highest_longitudinal_frequency_at_gamma_cm-1": 513, "frequencies_at_zone_boundary_cm-1": {"X": [48, 48, 52, 52, 82, 82, 93, 93, 94, 94, 100, 100, 110, 110, 112, 112, 129, 129, 148, 148, 155, 155, 161, 161, 162, 162, 178, 178, 180, 180, 190, 190, 200, 200, 212, 212, 222, 222, 231, 231, 238, 238, 251, 251, 276, 276, 277, 277, 327, 327, 338, 338, 349, 349, 384, 384, 402, 402, 404, 404, 418, 418, 486, 486, 504, 504], "M": [55, 55, 67, 67, 69, 69, 70, 70, 101, 101, 108, 108, 120, 120, 132, 132, 135, 135, 135, 135, 141, 141, 157, 157, 159, 159, 177, 177, 180, 180, 188, 188, 197, 197, 203, 203, 220, 220, 235, 235, 237, 237, 244, 244, 269, 269, 289, 289, 332, 332, 341, 341, 344, 344, 385, 385, 396, 396, 406, 406, 423, 423, 479, 479, 511, 511], "Z": [60, 60, 62, 62, 75, 75, 79, 79, 80, 80, 82, 82, 116, 116, 133, 133, 142, 142, 145, 145, 156, 156, 160, 160, 190, 190, 192, 192, 200, 200, 206, 206, 206, 206, 208, 208, 213, 213, 242, 242, 247, 247, 252, 252, 288, 288, 300, 300, 307, 307, 311, 311, 334, 334, 385, 385, 401, 401, 401, 401, 430, 430, 482, 482, 484, 484], "R": [64, 64, 75, 75, 75, 75, 81, 81, 90, 90, 93, 93, 110, 110, 118, 118, 148, 148, 152, 152, 155, 155, 169, 169, 183, 183, 189, 189, 192, 192, 200, 200, 209, 209, 210, 210, 212, 212, 237, 237, 253, 253, 264, 264, 279, 279, 293, 293, 321, 321, 324, 324, 344, 344, 349, 349, 400, 400, 413, 413, 420, 420, 483, 483, 490, 490], "A": [73, 73, 77, 77, 79, 79, 79, 79, 89, 89, 108, 108, 115, 115, 115, 115, 141, 141, 157, 157, 157, 157, 158, 158, 160, 160, 183, 183, 192, 192, 192, 192, 207, 207, 217, 217, 225, 225, 225, 225, 259, 259, 264, 264, 304, 304, 309, 309, 309, 309, 334, 334, 343, 343, 343, 343, 371, 371, 410, 410, 432, 432, 489, 489, 489, 489]}, "dispersion_cm-1": {"(ζ, 0, 0)": {"ζ = 0": [0, 0, 0, 77, 77, 77, 77, 95, 95, 95, 101, 107, 110, 114, 114, 117, 127, 139, 139, 148, 149, 149, 151, 153, 154, 164, 164, 172, 172, 198, 199, 199, 204, 205, 209, 214, 218, 224, 227, 230, 234, 251, 260, 267, 267, 267, 295, 296, 324, 324, 331, 336, 340, 341, 384, 389, 404, 404, 405, 410, 413, 416, 481, 490, 490, 513], "ζ = 1/4*": [25, 26, 52, 65, 77, 80, 83, 86, 89, 97, 101, 107, 111, 113, 115, 116, 130, 142, 144, 145, 148, 150, 152, 159, 159, 168, 170, 170, 173, 189, 191, 201, 202, 204, 209, 217, 219, 222, 226, 231, 236, 243, 257, 263, 266, 270, 287, 291, 320, 331, 332, 337, 342, 349, 384, 388, 399, 404, 404, 409, 415, 418, 482, 489, 495, 511], "ζ = 1/2": [48, 48, 52, 52, 82, 82, 93, 93, 94, 94, 100, 100, 110, 110, 112, 112, 129, 129, 148, 148, 155, 155, 161, 161, 162, 162, 178, 178, 180, 180, 190, 190, 200, 200, 212, 212, 222, 222, 231, 231, 238, 238, 251, 251, 276, 276, 277, 277, 327, 327, 338, 338, 349, 349, 384, 384, 402, 402, 404, 404, 418, 418, 486, 486, 504, 504]}, "(ζ, ζ, 0)": {"ζ = 0": [0, 0, 0, 77, 77, 77, 77, 95, 95, 95, 101, 107, 110, 114, 114, 117, 127, 139, 139, 148, 149, 149, 151, 153, 154, 164, 164, 172, 172, 198, 199, 199, 204, 205, 209, 214, 218, 224, 227, 230, 234, 251, 260, 267, 267, 267, 295, 296, 324, 324, 331, 336, 340, 341, 384, 389, 404, 404, 405, 410, 413, 416, 481, 490, 490, 513], "ζ = 1/4*": [31, 35, 66, 70, 75, 79, 80, 90, 91, 91, 98, 101, 106, 107, 125, 132, 137, 140, 142, 144, 148, 148, 150, 152, 160, 165, 169, 177, 178, 188, 190, 193, 200, 201, 205, 214, 221, 225, 227, 231, 237, 243, 251, 258, 265, 273, 275, 293, 321, 337, 338, 338, 339, 349, 384, 387, 397, 402, 403, 410, 418, 419, 480, 485, 501, 512], "ζ = 1/2": [55, 55, 67, 67, 69, 69, 70, 70, 101, 101, 108, 108, 120, 120, 132, 132, 135, 135, 135, 135, 141, 141, 157, 157, 159, 159, 177, 177, 180, 180, 188, 188, 197, 197, 203, 203, 220, 220, 235, 235, 237, 237, 244, 244, 269, 269, 289, 289, 332, 332, 341, 341, 344, 344, 385, 385, 396, 396, 406, 406, 423, 423, 479, 479, 511, 511]}, "(0, 0, ζ)": {"ζ = 0": [0, 0, 0, 77, 77, 77, 77, 95, 95, 95, 101, 107, 110, 110, 114, 114, 127, 139, 139, 149, 149, 149, 151, 151, 164, 164, 166, 172, 172, 198, 199, 199, 204, 205, 205, 214, 218, 224, 227, 230, 230, 251, 267, 267, 267, 267, 281, 295, 296, 324, 324, 331, 336, 384, 389, 399, 404, 404, 405, 405, 416, 440, 481, 481, 490, 490], "ζ = 1/4*": [34, 34, 74, 75, 77, 77, 78, 81, 81, 91, 100, 101, 101, 111, 115, 115, 120, 146, 146, 154, 154, 158, 161, 163, 171, 178, 182, 182, 200, 200, 200, 201, 204, 208, 208, 211, 216, 218, 221, 233, 233, 258, 258, 260, 272, 278, 278, 299, 299, 314, 314, 329, 339, 370, 383, 394, 402, 402, 403, 403, 421, 437, 482, 482, 487, 487], "ζ = 1/2": [60, 60, 62, 62, 75, 75, 79, 79, 80, 80, 82, 82, 116, 116, 133, 133, 142, 142, 145, 145, 156, 156, 160, 160, 190, 190, 192, 192, 200, 200, 206, 206, 206, 206, 208, 208, 213, 213, 242, 242, 247, 247, 252, 252, 288, 288, 300, 300, 307, 307, 311, 311, 334, 334, 385, 385, 401, 401, 401, 401, 430, 430, 482, 482, 484, 484]}}, "density_of_states": {"bin_width_cm-1": 40, "percent_of_modes": [1, 8, 14, 12, 13, 13, 8, 5, 8, 5, 7, 0, 6]}, "mean_frequency_cm-1": 229, "mean_frequency_by_element_cm-1": {"Cd": 133, "O": 425, "F": 260}, "debye_temperature_of_the_mean_frequency_K": 439, "widest_gap_cm-1": 39, "branch_groups": [{"branches": 62, "range_cm-1": [0, 440], "kinetic_energy_percent": {"F": 58, "Cd": 38}}, {"branches": 4, "range_cm-1": [479, 513], "kinetic_energy_percent": {"O": 87}}], "zero_point_energy_meV_per_atom": 42.5, "vibrational_free_energy_meV_per_atom": {"50 K": 42, "100 K": 39, "200 K": 25, "298 K": 0, "600 K": -116, "1000 K": -327}, "vibrational_entropy_J_per_K_mol_atoms": {"50 K": 2.5, "100 K": 8.5, "200 K": 19.7, "298 K": 28.0, "600 K": 44.3, "1000 K": 56.8}, "isochoric_heat_capacity_J_per_K_mol_atoms": {"50 K": 5.2, "100 K": 12.4, "200 K": 19.5, "298 K": 22.1, "600 K": 24.2, "1000 K": 24.7}, "isochoric_specific_heat_at_298_K_J_per_g_K": 0.42, "mean_on_site_force_constant_N_per_m": {"Cd": 154, "O": 181, "F": 85}, "rms_displacement_along_one_axis_at_298_K_Å": {"Cd": 0.088, "O": 0.088, "F": 0.107}, "rms_displacement_along_one_axis_at_0_K_Å": {"Cd": 0.038, "O": 0.055, "F": 0.064}, "rms_displacement_by_axis_at_298_K_Å": {"Cd": {"c": 0.087, "perpendicular to c": 0.089}, "O": {"c": 0.095, "perpendicular to c": 0.085}, "F": {"c": 0.103, "perpendicular to c": 0.108}}}, "ground_state": {"method": "r²SCAN", "program": "dft", "energy_above_hull_meV_per_atom": 0, "magnetic_order": "none"}, "notes_on_the_results": {"notes": ["The zone's boundary is listed only where a wave doubles the cell. The softest mode there has 84% of its kinetic energy on Cd and 14% on F, and moves the atoms mostly perpendicular to c. Cd moves furthest.", "The remaining notes are on the crystal's structure and ground state.", "Learned potentials relaxed some other structures of this formula and put them higher, and DFT didn't calculate them, so one may still be lower."]}, "run_times": {"this_property": ["r²SCAN single point (22 atoms, 64 k-points): 23 s on 4 vCPUs (AMD EPYC).", "r²SCAN single point, 48 runs: from 13 s (22 atoms, 64 k-points) to 38 s (44 atoms, 32 k-points) on 16 vCPUs (AMD EPYC), summing to 21 min.", "r²SCAN DFPT permittivity and Born charges with their ground state (22 atoms, 48 k-points, further k-points of its own for the field's response): 37 s on 16 vCPUs (AMD EPYC).", "phonopy, phonon spectrum and thermal properties from given force constants (22 atoms): 4 s on 4 vCPUs (AMD EPYC).", "phonopy, phonon density of states from given force constants (22 atoms): 2 s on 4 vCPUs (AMD EPYC).", "phonopy, phonon dispersion from given force constants (22 atoms): 2 s on 4 vCPUs (AMD EPYC).", "Together these used 5.7 vCPU-hours."]}}